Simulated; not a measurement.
{"formula": "Sc3Ni4Ge2Si2", "space_group": "Immm", "property": "electric field gradients and quadrupole couplings", "method": {"name": "r²SCAN", "program": "our DFT code", "known_error": "In our tests on 74 crystals, 83 quadrupole couplings of various elements lay typically 10% from the measured ones, and within 25% four times in five, though small ones can be far off."}, "notes": ["The gradients are for atoms at rest. Vzz is the tensor's principal value of largest size. A coupling is the size of eQVzz/h, for the isotope's tabulated quadrupole moment Q (Stone, IAEA, INDC(NDS)-0833, 2021). A site's number counts its element's sites in the structure's order.", "The gradient at Ni is less sure than the known error says. In our repeats of gradients over 0.3 × 10²¹ V/m² that passed our other checks, our DFT code's and VASP's sizes differed by over a quarter at 17 of 48 sites of Ni and 12 of 44 of Ir, against 4% of all others."], "caution": "Some of these results are doubtful; see the notes after them.", "structure": {"cell": {"a": 3.894, "b": 6.508, "c": 12.664}, "sites": [["Sc", "2a", 0, 0, 0], ["Sc", "4j", 0.5, 0, 0.3743], ["Ni", "8l", 0, 0.3045, 0.3282], ["Ge", "4i", 0, 0, 0.2201], ["Si", "4h", 0, 0.1877, 0.5]], "relaxed_in": "r²SCAN", "starting_structure": "a calculated one from the Open Quantum Materials Database"}, "values": {"sites": {"Sc1": {"Vzz_1e21_V_per_m2": 1.07, "asymmetry": 0.05, "Vzz_axis": "along a", "isotope": "45Sc", "quadrupole_coupling_size_MHz": 5.69, "highest_NQR_line_MHz": 1.22}, "Sc2": {"Vzz_1e21_V_per_m2": 1.21, "asymmetry": 0.67, "Vzz_axis": "along b", "isotope": "45Sc", "quadrupole_coupling_size_MHz": 6.41, "highest_NQR_line_MHz": 1.31}, "Ni": {"Vzz_1e21_V_per_m2": -3.19, "asymmetry": 0.59, "isotope": "61Ni", "quadrupole_coupling_size_MHz": 12.5, "highest_NQR_line_MHz": 6.59}, "Ge": {"Vzz_1e21_V_per_m2": -5.93, "asymmetry": 0.69, "isotope": "73Ge", "quadrupole_coupling_size_MHz": 28.1, "highest_NQR_line_MHz": 4.5}, "Si": {"Vzz_1e21_V_per_m2": 2.97, "asymmetry": 0.48}}}, "ground_state": {"method": "r²SCAN", "program": "our DFT code", "energy_above_hull_meV_per_atom": 75, "magnetic_order": "none"}, "notes_on_the_results": {"notes": ["At Ni, Ge and Si, a coarser mesh of k-points may change the gradient by up to a quarter, or by 0.04 × 10²¹ V/m² where it is small.", "The remaining notes are on the crystal's structure and ground state.", "The crystal lies 75 meV per atom above another structure of this formula, one from OQMD in space group Immm too but with its atoms arranged differently."]}, "run_times": {"this_property": ["Our DFT code, r²SCAN single point with electric field gradients, 2 runs (11 atoms): 9 s (648 k-points) and 11 s (1,280 k-points) on 16 vCPUs (AMD EPYC)."]}}